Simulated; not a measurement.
{"formula": "Sr2GaGeTe5", "space_group": "Cmc2_1", "property": "relaxed structure and formation energy", "method": {"name": "r²SCAN+rVV10", "program": "dft"}, "notes": ["A learned potential took the relaxation's first steps, and DFT finished it. No distortion of lower symmetry was looked for, except any that an order of spins or orbitals brings, so the crystal may be unstable against one.", "The values with spin–orbit coupling rest on a further run, with no atom moved. All the others leave it out.", "The hull is built from a list of measured and predicted phases of these elements, in the same method. Most of those were relaxed by a learned potential and then loosely by DFT, which in a few left the potential's cell as it was.", "The states at the Fermi level are averaged over about 0.1 eV.", "A label such as Sr1 counts that element's sites, in the structure's order.", "Our list of phases has no other structure of this formula, so none was compared."], "values": {"formation_energy_eV_per_atom": -0.976, "energy_above_hull_meV_per_atom": 61, "cohesive_energy_eV_per_atom": 3.59, "band_gap_eV": 0.0, "states_at_fermi_level_per_eV_per_atom": 0.34, "unenhanced_sommerfeld_coefficient_mJ_per_K2_per_mol_of_atoms": 0.8, "density_g_per_cm3": 5.58, "volume_Å3_per_atom": 31.6, "magnetic_order": "none", "formation_energy_with_spin_orbit_eV_per_atom": -0.972, "band_gap_with_spin_orbit_eV": 0.0, "states_at_fermi_level_with_spin_orbit_per_eV_per_atom": 0.32, "dimensions_of_bonding": 3, "is_polar": true, "nearest_neighbours_Å": {"Ga–Te": 2.59, "Ge–Te": 2.68, "Sr–Te": 3.31}, "neighbours": {"Sr1 and Sr2": "8 Te at 3.31 to 3.80 Å", "Ga": "4 Te (1 at 2.59, 2 at 2.64 and 1 at 2.68 Å) [GaTe₄ tetrahedron, angles 100 to 113°]", "Ge": "5 Te (1 at 2.68, 2 at 2.88 and 2 at 3.04 Å) [GeTe₅ square pyramid; 1 more Te at 3.61 Å]", "Te1": "2 Ga at 2.64 Å (108° apart) and 2 Sr at 3.53 and 3.58 Å", "Te2": "2 Ge at 2.88 Å (96° apart) and 3 Sr (1 at 3.35 and 2 at 3.42 Å)", "Te3": "1 Ga at 2.68 Å, 2 Ge at 3.04 Å and 3 Sr (2 at 3.68 and 1 at 3.80 Å)", "Te4": "1 Ge at 2.68 Å and 4 Sr (2 at 3.31 and 2 at 3.34 Å)", "Te5": "1 Ga at 2.59 Å and 4 Sr (2 at 3.32 and 2 at 3.33 Å)"}, "shortest_distances_of_other_pairs_Å": {"Ga–Ge": 3.94}, "lowest_mixture_of_other_formulas": [{"formula": "SrGa2Te4", "space_group": "Cccm", "share_of_atoms": 0.389, "formation_energy_eV_per_atom": -0.876, "structure_is_from": "the Materials Project"}, {"formula": "SrTe", "space_group": "Fm-3m", "share_of_atoms": 0.333, "formation_energy_eV_per_atom": -2.04, "structure_is_from": "the Materials Project"}, {"formula": "GeTe", "space_group": "R-3m", "share_of_atoms": 0.222, "formation_energy_eV_per_atom": -0.069, "structure_is_from": "Alexandria"}, {"formula": "Te", "share_of_atoms": 0.056}], "energy_above_that_mixture_meV_per_atom": 61}, "structure": {"cell": {"a": 4.278, "b": 20.186, "c": 13.172}, "sites": [["Sr", "4a", 0, 0.11, 0], ["Sr", "4a", 0, 0.1234, 0.3777], ["Ga", "4a", 0, 0.4293, 0.2338], ["Ge", "4a", 0, 0.2264, 0.6556], ["Te", "4a", 0, 0.049, 0.6205], ["Te", "4a", 0, 0.2759, 0.0089], ["Te", "4a", 0, 0.3065, 0.3119], ["Te", "4a", 0, 0.3576, 0.6854], ["Te", "4a", 0, 0.4978, 0.4]], "relaxed_in": "r²SCAN+rVV10", "before_relaxation": {"source": "a calculated one from the Alexandria database", "space_group": "Cmc2_1", "cell": {"a": 4.354, "b": 20.441, "c": 13.211}, "sites": [["Sr", "4a", 0, 0.1093, 0], ["Sr", "4a", 0, 0.1228, 0.3752], ["Ga", "4a", 0, 0.4284, 0.2309], ["Ge", "4a", 0, 0.2264, 0.6528], ["Te", "4a", 0, 0.0504, 0.6165], ["Te", "4a", 0, 0.2747, 0.0047], ["Te", "4a", 0, 0.3053, 0.309], ["Te", "4a", 0, 0.3579, 0.684], ["Te", "4a", 0, 0.4973, 0.3988]]}}, "notes_on_the_results": {"notes": ["Through its 8 Te, Sr1 shares faces with 3 Sr, edges with 3 Sr, 2 Ga and 3 Ge, and corners with 4 Sr, 2 Ga and 2 Ge. Through its 8 Te, Sr2 shares faces with 3 Sr, edges with 3 Sr and 3 Ge, and corners with 4 Sr, 5 Ga and 2 Ge. Through its 4 Te, Ga shares edges with 2 Sr, and corners with 7 Sr, 2 Ga (Ga–Te–Ga 108°) and 2 Ge. Through its 5 Te, Ge shares edges with 6 Sr and 2 Ge, and corners with 4 Sr and 2 Ga.", "The formation energy is relative to fcc Sr (ferromagnetic in r²SCAN+rVV10, unlike the real metal; the moments lower that metal by about 8 meV per Sr atom), α-Ga, diamond Ge and trigonal Te.", "No moments survive from a start with parallel spins."], "on_the_method": {"known_error": "On compounds with a large volume per atom in our tests, it missed measured formation enthalpies by 0.06 eV per atom and volumes by 1.7% on average. Its competing phases and elements may have used any of our builds. Put on one zero, their energies agreed within 0.13 meV per atom in nine of ten, but about one magnetic run in fifty ended in another state."}}, "run_times": {"relaxation_and_ground_state": ["The learned potential PET-MAD, first guess at the structure, which DFT may not use (18 atoms): 7 s on 4 vCPUs (AMD EPYC).", "r²SCAN+rVV10 single point (18 atoms, 20 k-points, spin-polarised): 66 s on 4 vCPUs (Intel Xeon).", "r²SCAN+rVV10 single point, 3 runs (18 atoms): from 13 s (81 k-points, light settings) to 28 s (160 k-points) on 16 vCPUs (Intel Xeon), summing to 60 s.", "r²SCAN+rVV10 relaxation (18 atoms, 81 k-points, 6 steps): 61 s on 16 vCPUs (Intel Xeon).", "r²SCAN+rVV10 single point with band energies (18 atoms, 80 k-points, bands at 98 k-points): 71 s on 16 vCPUs (Intel Xeon).", "r²SCAN+rVV10 single point with density of states (18 atoms, 60 k-points, 480-point k-mesh for the density of states): 74 s on 16 vCPUs (Intel Xeon).", "r²SCAN+rVV10+SOC single point with density of states (18 atoms, 60 k-points, 480-point k-mesh for the density of states): 2.4 min on 16 vCPUs (Intel Xeon).", "Together these used 1.9 vCPU-hours."]}}